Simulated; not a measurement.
{"formula": "CuZn2AlSe4", "space_group": "I-42m", "property": "point defect", "of": {"defect": "Co on Zn's site"}, "method": {"name": "HSE06 supercell at one k-point, with the atoms held where r²SCAN left them after a search in PBEsol, and corrected for its size", "program": "VASP 6.6.1, with our DFT code for the band gap and the permittivities, and pydefect 0.10.1 for the correction", "known_error": "Twelve levels of V to Ni in five semiconductors, none an oxide or halide, lay 0.2 eV too near the valence band on average and up to 0.75."}, "notes": ["Where Co has a partly filled d or f shell, its levels are less sure, since its structures and spins are r²SCAN's, and a hybrid too can misplace such a shell.", "Only the nearest neighbours are listed, so longer bonds may be left out.", "The remaining notes are on the crystal's structure and ground state.", "r²SCAN puts Cu's and Ag's filled d levels too high, so such a compound's gap is typically 0.6 to 1.1 eV too narrow, and can close."], "values": {"host_band_gap_eV": 2.24, "stable_charges": [0, -1], "transition_levels": [{"charges": "0/-1", "above_valence_band_eV": 2.09, "below_conduction_band_eV": 0.15}]}, "structure": {"cell": {"a": 5.633, "c": 11.182}, "sites": [["Cu", "2a", 0, 0, 0], ["Zn", "4d", 0, 0.5, 0.25], ["Al", "2b", 0, 0, 0.5], ["Se", "8i", 0.2485, 0.2485, 0.3781]], "relaxed_in": "r²SCAN", "starting_structure": "a calculated one, made by putting other elements into a structure from the Materials Project or the Crystallography Open Database and relaxing it with the learned potential PET-OMat"}, "ground_state": {"method": "r²SCAN", "program": "our DFT code", "energy_above_hull_meV_per_atom": 0, "magnetic_order": "none"}, "notes_on_the_results": {"notes": ["Charges from +3 to −3 were calculated, in a supercell of 48 atoms whose images lie 10.5 Å apart. There, at one mean-value k-point, away from Γ, VASP relaxed 36 defect structures with PBEsol, and then, with r²SCAN, the best at each charge that the defect held. A relaxation stops, often at its first step in the second functional, once it is predicted to gain under 4 meV more in the first or 8 meV in the second, and that gain is counted. One that runs out of steps may have up to 50 meV left. The size correction (after Kumagai and Oba) uses a static permittivity of 9.3.", "VASP then ran HSE06 on two of the defect's structures and on the perfect cell, with the atoms held. Those are the states that were stable in r²SCAN or might become so, and the hybrid hasn't tested any other charge. The valence-band top is the perfect cell's highest level, moved by r²SCAN's step from its k-point to the true top, and the gap of 2.2 eV is HSE06's by our DFT code.", "As the Fermi level rises through the gap, the defect's charge goes from 0 to −1. (0/−1) lies 2.09 eV above the valence-band top and 0.15 eV below the conduction-band bottom. No positive state was found to be stable in the gap.", "Counting from the valence-band top, the study from r²SCAN's energies, in the same gap, has (0/−1) at 1.95 eV.", "At a charge of 0, with three unpaired electrons and 92% of the atoms' spin on one Co, it has 4 Se at 2.42 Å, where Zn had 4 Se at 2.45 Å. At a charge of −1, with two unpaired electrons and 98% of the atoms' spin on one Co, it has 4 Se at 2.39 to 2.44 Å, where Zn had 4 Se at 2.45 Å."]}, "run_times": {"this_property": ["Our DFT code, r²SCAN single point (8 atoms, 75 k-points): 11 s on 4 vCPUs (AMD EPYC).", "Our DFT code, HSE06 single point (8 atoms, 75 k-points): 30 s on 16 vCPUs (AMD EPYC).", "Our DFT code, r²SCAN single point with band energies (8 atoms, 5×5×5 k-mesh, bands at 4 k-points): 12 s on 4 vCPUs (AMD EPYC).", "Our DFT code, r²SCAN DFPT Γ-point phonons, permittivity and Born charges with their ground state (8 atoms, 147 k-points, further k-points of its own for the field's response): 46 s on 16 vCPUs (AMD EPYC).", "pydefect, finite-size charge corrections, 41 runs: 1 to 13 s each on 4 vCPUs (AMD EPYC), summing to 2.2 min.", "Its runs, timed or not, include those on the perfect crystal, and the semilocal search for the defect's structures."]}}